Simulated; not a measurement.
{"material": "amorphous Sc₀.₉Al₀.₁O₁.₅ on Si", "family": "amorphous insulators on silicon, germanium and other cubic channels", "design": {"channel": "Si", "host": "Sc", "guest": "Al", "share": 0.1, "nitrogen": 0}, "what": "one cell of amorphous Sc₀.₉Al₀.₁O₁.₅", "formula": "Al4Sc38O63", "method": "Quenched from the melt with the learned potential PET-MAD, which also gave the vibrations, and relaxed with its cell in r²SCAN (our DFT code). The gap with vibrations is from one snapshot, so its difference from the gap at rest is noisy. A gap is at Γ. It passes over one filled level for every 20 anions, and up to as many empty ones that are spread over fewer than ten atoms. Our DFT code is version 0.2.0, and VASP is version 6.6.1, in our patched build r10. PET-MAD gives forces in two ways, as the gradient of its energy and by a quicker direct prediction, which needn't agree with it. This cell was quenched with the gradient, and the glasses in the method's own check against measurements with the direct forces. The optical permittivity is from r²SCAN in VASP.", "check_against_measurements": {"summary": "This method failed its check, against internal photoemission from one group on 12 channels and photoemission from seven groups on silicon. Between channels, a change in the insulator's conduction edge over the channel's valence edge was 0.68 eV off (root mean square), where 0.5 was allowed and predicting no change gives 0.70. A change of insulator was 0.69 eV off for electrons, against 0.64, and 0.87 for holes, against 0.92. Without silica, both were about twice as far off as predicting no change. Against internal photoemission, the conduction edges of insulators other than silica lay 0.5 eV too low on silicon, on average, and 0.5 eV too high on germanium. Barriers for holes were 0.7 eV too high on average, and Al₂O₃'s and HfO₂'s on silicon 0.9 to 2.3 eV too high. Nine of the alloy channels weren't compared, SiGe among them. The channel's gap, which the barrier for electrons subtracts, is unchecked, as are the density, the permittivity and the bonds.", "properties": {}}, "caveats": ["By our own rule, a cell is partly crystallised if its cations' strongest Bragg peak is over half a perfect crystal's. Glassy ones have 0.15 to 0.4 of it, and some lie between.", "The hybrid's gaps of these glasses can miss those of real films by about 2 eV either way. Silica's is 9.9 eV against a measured 8.9 (Afanas'ev and Stesmans, 2000)."], "quench_ps": 14.1, "partly_crystallised": false, "density_g_cm3": 3.6, "optical_permittivity_zz": 3.974, "gap_ev": {"r2scan": 4.47, "hse06": 5.663, "dielectric_dependent_pbe0": 6.438, "dielectric_dependent_pbe0_with_vibrations": 5.844}, "cations": {"Al": {"anions_around": 4.0, "median_bond_angstrom": 1.771}, "Sc": {"anions_around": 5.763, "median_bond_angstrom": 2.101}}, "largest_force_left_ev_angstrom": 0.041, "structure_from_learned_potential": {"lattice_angstrom": [[10.948, 0.0, 0.0], [0.0, 10.948, 0.0], [0.0, 0.0, 10.948]], "sites_fractional": [["O", 0.5766, 0.1947, 0.7388], ["Sc", 0.7144, 0.0311, 0.3348], ["O", 0.7866, 0.8816, 0.2574], ["O", 0.6732, 0.394, 0.3116], ["O", 0.9176, 0.3855, 0.3783], ["O", 0.5874, 0.3288, 0.0716], ["Sc", 0.4719, 0.006, 0.4693], ["Sc", 0.3145, 0.4672, 0.5187], ["Sc", 0.4188, 0.5631, 0.769], ["Sc", 0.9019, 0.7455, 0.2982], ["Sc", 0.0467, 0.2828, 0.6095], ["Sc", 0.6264, 0.5538, 0.4127], ["Sc", 0.761, 0.3021, 0.4553], ["O", 0.1143, 0.3588, 0.7874], ["O", 0.3901, 0.1609, 0.2083], ["O", 0.6874, 0.1217, 0.9397], ["Sc", 0.2197, 0.8818, 0.266], ["O", 0.5814, 0.6572, 0.723], ["O", 0.0702, 0.7937, 0.9558], ["Sc", 0.0668, 0.1895, 0.8763], ["O", 0.8347, 0.8827, 0.9472], ["O", 0.9997, 0.572, 0.9341], ["Sc", 0.5096, 0.0261, 0.1252], ["Al", 0.2305, 0.4136, 0.2108], ["O", 0.2571, 0.7169, 0.1561], ["O", 0.8221, 0.0494, 0.747], ["O", 0.2945, 0.7658, 0.4001], ["O", 0.8167, 0.7547, 0.6755], ["O", 0.3926, 0.4235, 0.1979], ["Sc", 0.0921, 0.6529, 0.0869], ["Sc", 0.7694, 0.2146, 0.0735], ["Sc", 0.3555, 0.6265, 0.2946], ["O", 0.573, 0.8546, 0.0625], ["Sc", 0.4417, 0.9907, 0.7841], ["O", 0.8511, 0.1378, 0.3951], ["O", 0.1826, 0.4906, 0.0818], ["O", 0.1197, 0.4544, 0.5631], ["O", 0.2043, 0.2497, 0.9861], ["Sc", 0.3987, 0.7776, 0.0491], ["O", 0.4152, 0.4103, 0.9143], ["Sc", 0.5266, 0.2551, 0.9079], ["O", 0.5842, 0.1848, 0.4449], ["Sc", 0.4738, 0.2503, 0.595], ["Sc", 0.4997, 0.4905, 0.0645], ["O", 0.3403, 0.9367, 0.1325], ["Sc", 0.2503, 0.0973, 0.0703], ["O", 0.3249, 0.6333, 0.6211], ["Al", 0.9575, 0.7748, 0.5946], ["O", 0.3582, 0.8511, 0.8774], ["O", 0.6942, 0.3946, 0.8296], ["Al", 0.331, 0.7794, 0.5579], ["O", 0.2377, 0.5934, 0.8394], ["O", 0.7482, 0.6338, 0.2595], ["Sc", 0.0783, 0.533, 0.7346], ["O", 0.9996, 0.9251, 0.5507], ["O", 0.103, 0.172, 0.4672], ["O", 0.543, 0.9446, 0.3053], ["O", 0.4518, 0.5399, 0.4233], ["O", 0.6454, 0.1396, 0.1983], ["O", 0.0463, 0.7192, 0.7177], ["Sc", 0.1987, 0.78, 0.817], ["O", 0.4091, 0.4076, 0.6648], ["O", 0.3805, 0.093, 0.6307], ["O", 0.9024, 0.494, 0.7266], ["O", 0.7067, 0.9696, 0.5185], ["O", 0.6141, 0.9062, 0.7993], ["Sc", 0.8314, 0.4741, 0.2343], ["Sc", 0.5232, 0.2809, 0.2618], ["Sc", 0.1725, 0.0241, 0.579], ["Sc", 0.6481, 0.8112, 0.6036], ["O", 0.145, 0.2878, 0.2491], ["O", 0.9669, 0.6827, 0.4625], ["Sc", 0.8655, 0.0492, 0.5722], ["Sc", 0.2591, 0.1744, 0.3494], ["O", 0.2924, 0.0038, 0.4195], ["Sc", 0.8643, 0.4482, 0.9166], ["O", 0.1054, 0.0349, 0.97], ["Sc", 0.623, 0.7409, 0.8963], ["O", 0.8399, 0.3848, 0.0871], ["O", 0.8617, 0.2446, 0.6092], ["O", 0.1409, 0.0522, 0.2287], ["Sc", 0.9141, 0.7283, 0.8612], ["Sc", 0.7631, 0.2283, 0.7695], ["O", 0.6369, 0.7318, 0.4413], ["Sc", 0.6274, 0.7822, 0.2468], ["O", 0.6911, 0.4499, 0.5507], ["O", 0.4676, 0.8655, 0.5851], ["O", 0.8969, 0.2588, 0.8964], ["O", 0.3595, 0.295, 0.4426], ["O", 0.5005, 0.6547, 0.1863], ["O", 0.2141, 0.5109, 0.3421], ["Sc", 0.0026, 0.1737, 0.2855], ["O", 0.2345, 0.8695, 0.6546], ["O", 0.9065, 0.11, 0.1393], ["O", 0.0392, 0.8237, 0.2005], ["Sc", 0.0421, 0.5212, 0.4067], ["Sc", 0.2311, 0.4161, 0.9252], ["Al", 0.7398, 0.986, 0.8662], ["O", 0.4817, 0.6378, 0.9452], ["O", 0.9851, 0.5857, 0.2321], ["O", 0.0906, 0.1302, 0.7031], ["Sc", 0.9822, 0.9453, 0.0653], ["O", 0.4293, 0.0972, 0.9479], ["O", 0.762, 0.6254, 0.9029], ["Sc", 0.7258, 0.5351, 0.7106]]}, "structure_after_r2scan": {"lattice_angstrom": [[10.903, 0.103, 0.132], [0.103, 11.032, -0.219], [0.132, -0.219, 10.837]], "sites_fractional": [["O", 0.5717, 0.2134, 0.7407], ["Sc", 0.7158, 0.031, 0.3285], ["O", 0.7891, 0.8777, 0.2502], ["O", 0.6723, 0.3913, 0.3078], ["O", 0.9193, 0.3759, 0.3709], ["O", 0.5843, 0.3177, 0.0712], ["Sc", 0.4729, 0.0055, 0.4714], ["Sc", 0.3114, 0.469, 0.5184], ["Sc", 0.4205, 0.5658, 0.7726], ["Sc", 0.9033, 0.7427, 0.3009], ["Sc", 0.0373, 0.2892, 0.6186], ["Sc", 0.624, 0.5571, 0.4096], ["Sc", 0.7579, 0.3031, 0.4534], ["O", 0.1091, 0.3609, 0.7953], ["O", 0.3885, 0.1589, 0.2048], ["O", 0.6808, 0.1239, 0.9346], ["Sc", 0.2162, 0.8825, 0.269], ["O", 0.5818, 0.6601, 0.7172], ["O", 0.073, 0.7953, 0.9604], ["Sc", 0.0659, 0.1886, 0.8815], ["O", 0.8387, 0.8954, 0.9445], ["O", 0.9983, 0.5779, 0.9325], ["Sc", 0.5082, 0.0174, 0.1275], ["Al", 0.2339, 0.4125, 0.2118], ["O", 0.2576, 0.7133, 0.1601], ["O", 0.8182, 0.0504, 0.7394], ["O", 0.2917, 0.7705, 0.408], ["O", 0.8209, 0.7609, 0.6766], ["O", 0.3953, 0.4248, 0.1996], ["Sc", 0.0944, 0.6508, 0.0856], ["Sc", 0.7653, 0.2189, 0.069], ["Sc", 0.3534, 0.6273, 0.2982], ["O", 0.5735, 0.8467, 0.0622], ["Sc", 0.4265, 0.9683, 0.7743], ["O", 0.8501, 0.1357, 0.3927], ["O", 0.1815, 0.4854, 0.0851], ["O", 0.1209, 0.4508, 0.5635], ["O", 0.2129, 0.2443, 0.9826], ["Sc", 0.4005, 0.7672, 0.0534], ["O", 0.4194, 0.4039, 0.9165], ["Sc", 0.5103, 0.2355, 0.9156], ["O", 0.5847, 0.1857, 0.4463], ["Sc", 0.4679, 0.252, 0.5975], ["Sc", 0.5071, 0.4839, 0.0632], ["O", 0.3389, 0.9307, 0.1345], ["Sc", 0.2513, 0.0919, 0.067], ["O", 0.3133, 0.6436, 0.6353], ["Al", 0.9634, 0.7766, 0.5961], ["O", 0.3695, 0.8278, 0.8763], ["O", 0.7072, 0.4077, 0.8217], ["Al", 0.3316, 0.7817, 0.5649], ["O", 0.2388, 0.5907, 0.8535], ["O", 0.7502, 0.6313, 0.2599], ["Sc", 0.0857, 0.5353, 0.7387], ["O", 0.0067, 0.9225, 0.5487], ["O", 0.0987, 0.1743, 0.47], ["O", 0.544, 0.9443, 0.3036], ["O", 0.4485, 0.5485, 0.4302], ["O", 0.643, 0.134, 0.1946], ["O", 0.0523, 0.7212, 0.7168], ["Sc", 0.2028, 0.7747, 0.8191], ["O", 0.3992, 0.4128, 0.6658], ["O", 0.3802, 0.0961, 0.6306], ["O", 0.9134, 0.4921, 0.7157], ["O", 0.7085, 0.9692, 0.513], ["O", 0.6122, 0.9077, 0.7959], ["Sc", 0.8339, 0.4722, 0.2336], ["Sc", 0.5203, 0.2786, 0.2634], ["Sc", 0.1721, 0.0277, 0.5793], ["Sc", 0.6532, 0.8156, 0.6032], ["O", 0.1492, 0.2898, 0.2519], ["O", 0.9659, 0.6793, 0.464], ["Sc", 0.8674, 0.0504, 0.565], ["Sc", 0.257, 0.1751, 0.3506], ["O", 0.2929, 0.0069, 0.4185], ["Sc", 0.868, 0.4497, 0.9093], ["O", 0.1062, 0.034, 0.9683], ["Sc", 0.619, 0.7431, 0.8907], ["O", 0.8251, 0.3938, 0.0783], ["O", 0.8545, 0.2458, 0.608], ["O", 0.1371, 0.0521, 0.2286], ["Sc", 0.9159, 0.7361, 0.8633], ["Sc", 0.7557, 0.2306, 0.7699], ["O", 0.6357, 0.7354, 0.4388], ["Sc", 0.6301, 0.7791, 0.2448], ["O", 0.6974, 0.4602, 0.5431], ["O", 0.468, 0.8681, 0.5897], ["O", 0.8928, 0.2571, 0.8953], ["O", 0.3616, 0.2979, 0.4381], ["O", 0.5022, 0.6518, 0.1899], ["O", 0.2139, 0.5134, 0.3457], ["Sc", 0.0012, 0.1821, 0.2881], ["O", 0.2457, 0.8858, 0.6719], ["O", 0.9061, 0.1194, 0.1382], ["O", 0.0392, 0.8224, 0.2042], ["Sc", 0.0399, 0.5152, 0.4082], ["Sc", 0.2354, 0.4106, 0.9251], ["Al", 0.7389, 0.9876, 0.8599], ["O", 0.4908, 0.6274, 0.9465], ["O", 0.9874, 0.5821, 0.2334], ["O", 0.0848, 0.1355, 0.704], ["Sc", 0.9837, 0.948, 0.0707], ["O", 0.4212, 0.0778, 0.9451], ["O", 0.7653, 0.6356, 0.8949], ["Sc", 0.7357, 0.5421, 0.7061]]}, "run_times": ["r²SCAN and HSE06 on the channel's crystal in our DFT code (8 atoms): 26 s on 16 vCPUs (Intel Xeon).", "melt and quench of the insulator on the channel with PET-MAD, 10 runs (224 atoms): 594 to 1,615 s each on 16 vCPUs (AMD EPYC, Intel Xeon).", "r²SCAN relaxation of the stack in our DFT code, 10 runs (224 atoms): 100 to 568 s each on 16 vCPUs (AMD EPYC, Intel Xeon).", "melt, quench and vibrations of the glass with PET-MAD, on its energy's gradient, 6 runs (105 atoms): 2,249 to 2,988 s each on 4 vCPUs (Intel Xeon).", "r²SCAN relaxation of the glass in our DFT code, 6 runs (105 atoms): 82 to 464 s each on 16 vCPUs (AMD EPYC, Intel Xeon).", "levels of the glass in our DFT code, once with HSE06 and twice with dielectric-dependent PBE0, 6 runs (105 atoms): 220 to 344 s each on 16 vCPUs (AMD EPYC)."]}